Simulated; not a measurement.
{"formula": "Cs2Tl3NpO6", "space_group": "C2/m", "property": "refractive index and optical absorption", "method": {"name": "r²SCAN by independent particles, moved to HSE06's gap, without excitons, local fields, phonons or spin–orbit coupling", "program": "dft", "known_error": "In our tests on 54 crystals with direct gaps over 1.2 eV, it missed the refractive index measured below the gap by 3% on average, while Abbe numbers were about a quarter too high, and absorption near the edge was often only half the measured."}, "notes": ["The onsets share the error of HSE06's gap. In our three tests on gaps that end in an empty f level, HSE06 without spin–orbit coupling lay 0 to 1.1 eV above the measured optical gap.", "The remaining notes are on the crystal's structure and ground state.", "Where empty 5f levels set the gap, that in r²SCAN can be far narrower than a hybrid functional's, and we haven't tested it against measurement.", "With spin–orbit coupling a gap in r²SCAN is usually too narrow, so it needn't be nearer the real one than the gap without."], "caution": "Some of these results are doubtful; see the notes after them.", "values": {"refractive_index_at_long_wavelengths": 2.09, "electronic_permittivity": 4.38, "refractive_index_at_589_nm": 2.18, "refractive_index_at_589_nm_by_polarisation": {"at 9° from a": 2.14, "along b": 2.16, "nearly perpendicular to the ab plane": 2.24}, "birefringence_at_long_wavelengths": 0.096, "birefringence_at_589_nm": 0.104, "abbe_number": null, "onset_of_direct_absorption_at_1_per_μm_eV": 3.27, "onset_above_band_gap_eV": 0.86, "onset_of_direct_absorption_at_10_per_μm_eV": 4.1, "direct_absorption_at_589_nm_per_μm": 0, "efficiency_of_an_ideal_solar_cell_0.5_μm_thick_by_direct_absorption_percent": 2.8}, "structure": {"cell": {"a": 6.971, "b": 12.911, "c": 6.358, "beta": 110.04}, "sites": [["Cs", "4g", 0, 0.1762, 0], ["Tl", "2c", 0, 0, 0.5], ["Tl", "4h", 0, 0.3619, 0.5], ["Np", "2b", 0, 0.5, 0], ["O", "4i", 0.3354, 0, 0.2382], ["O", "8j", 0.1823, 0.3935, 0.1806]], "relaxed_in": "r²SCAN", "starting_structure": "a calculated one from the Alexandria database"}, "ground_state": {"method": "r²SCAN", "program": "dft", "energy_above_hull_meV_per_atom": 65, "magnetic_order": "none"}, "notes_on_the_results": {"notes": ["Every transition is moved up by 1.33 eV, which makes the least direct gap 2.42 eV, as in HSE06. That is also its band gap, to within 0.02 eV.", "The transition across r²SCAN's least direct gap, at Γ, is forbidden or nearly so: its Kane energy 2|p|²/m is under 0.01 eV. No transition at that point up to 3.0 eV higher has a mean Kane energy of 1 eV.", "Direct absorption that is under 1 per μm, but can still matter in a thick piece, begins at the least direct gap of 2.42 eV.", "Some polarisation reaches 1 per μm at 3.20 eV, and at 3.50 eV all of them do, a spread of 0.30 eV. The first polarisation lies at 51° from c and the last along b, 90° apart.", "Up to 9 eV, the mean ε₂, smoothed by 0.1 eV, has peaks of 3.6 at 4.4 eV, 4.0 at 5.1 eV and 5.4 at 7.2 eV.", "The mean index rises by 0.0747 from 656 to 486 nm, for an Abbe number of 15.8, which doesn't count, since the crystal absorbs at or near those wavelengths.", "Sunlight (AM1.5G) offers 7.5 mA/cm² above the band gap of 2.40 eV, of which a film 500 nm thick on a mirror, with no reflection at its front, absorbs 1.5. With only the radiative loss of a perfect absorber with that gap, a film's efficiency would be 2.8%. That is as uncertain as the absorption near the edge.", "The shift exceeds the gap that it corrects, so the strength of the absorption near the edge is uncertain. With an empty 5f shell, the real absorption can begin far under HSE06's gap. UO₃'s begins about 1 eV under it (Wei et al., Chem. Sci. 16, 6744, 2025), and uranyl salts absorb from 2.5 eV (Skrodzki et al., Sci. Rep. 8, 11629, 2018), though our HSE06 gives UO₂F₂ a gap of 5.0 eV. If p, d or f levels of Tl and Np form a band edge, spin–orbit coupling mixes them, which can brighten a weak or forbidden transition, though not one that parity forbids, and can shrink the spread between polarisations. r²SCAN misplaces the f levels of Np, so the transitions from or to them are unreliable.", "Spin–orbit coupling, which is left out, narrows the least direct gap by 0.24 eV, and may move the onsets by as much."]}, "run_times": {"this_property": ["HSE06 single point with band energies (12 atoms, 60 k-points, bands at 5 k-points): 98 s on 16 vCPUs (AMD EPYC).", "r²SCAN single point with independent-particle optics, 2 runs (12 atoms, 80 k-points): 42 s (1 k-point for the optics, 30 empty bands) and 13 min (63 empty bands, k·p interpolation between the k-points) on 4 vCPUs (Intel Xeon).", "Together these used 80 vCPU-minutes."]}}